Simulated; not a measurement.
{"formula": "KTlFeBr5", "space_group": "C2/c", "property": "band gap", "method": {"name": "HSE06, without phonons or spin–orbit coupling, but for the values that name the coupling", "program": "dft", "known_error": "In our tests on 44 magnetic insulators of 3d metals, HSE06 missed the measured gap, mostly an edge of absorption, by 0.7 eV on average, and was usually too wide."}, "notes": ["Excitations within a partly filled d shell can absorb light far below this gap.", "That is with the moments along c, and is only an estimate, since a magnet's band edges may be other states in the two methods.", "Coordinates of k are in the reciprocal axes of the conventional cell.", "The remaining notes are on the crystal's structure and ground state.", "r²SCAN+U+rVV10 can choose the wrong magnetic order, or give one to a crystal that really has none."], "caution": "The crystal's structure or ground state is in some doubt; see the notes after the results.", "values": {"band_gap_eV": 2.53, "gap_type": "direct", "valence_top_at": "zone-boundary point k = (0, 0, 0.5)", "conduction_bottom_at": "zone-boundary point k = (0, 0, 0.5)", "least_direct_gap_eV": 2.53, "band_gap_with_spin_orbit_eV": 2.47, "sizes_of_the_largest_moments_within_atomic_spheres_μB": {"Fe": 3.91, "Br": 0.14}}, "structure": {"cell": {"a": 10.772, "b": 15.262, "c": 7.845, "beta": 122.14}, "sites": [["K", "4c", 0.25, 0.25, 0], ["Tl", "4e", 0, 0.0888, 0.25], ["Fe", "4e", 0, 0.395, 0.25], ["Br", "4e", 0, 0.8933, 0.25], ["Br", "8f", 0.0717, 0.2967, 0.5222], ["Br", "8f", 0.1979, 0.4804, 0.3083]], "relaxed_in": "r²SCAN+U+rVV10 (U = 2.5 eV on Fe)", "starting_structure": "a calculated one from the Alexandria database"}, "ground_state": {"method": "r²SCAN+U+rVV10", "program": "dft", "energy_above_hull_meV_per_atom": 77, "band_gap_eV": 1.79, "band_gap_with_spin_orbit_eV": 1.73, "magnetic_order": "antiferromagnetic"}, "notes_on_the_results": {"notes": ["The gap with spin–orbit coupling is HSE06's, less the 0.06 eV that the coupling takes from the gap in r²SCAN+U+rVV10 on this structure.", "The remaining notes are on the crystal's structure and ground state.", "The crystal's relaxation moved far from the starting structure."]}, "run_times": {"this_property": ["HSE06 single point with band energies (16 atoms, 16 k-points, bands at 4 k-points, spin-polarised): 1.8 min on 16 vCPUs (Intel Xeon)."]}}